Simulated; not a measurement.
{"formula": "C5H7Cl4N2Sb", "space_group": "P2_1/c", "property": "relaxed structure and formation energy", "method": {"name": "r²SCAN+rVV10", "program": "dft", "known_error": "On molecular and organic crystals with hydrogen in our tests, none with a Hubbard U, it put 14 formation energies 0.1 eV per atom below their measured enthalpies, and made volumes 5% too small, on average. Its competing phases and elements may have used any of our builds. Put on one zero, their energies agreed within 0.13 meV per atom in nine of ten, but about one magnetic run in fifty ended in another state."}, "notes": ["The values with spin–orbit coupling rest on a further run, with no atom moved. All the others leave it out.", "The hull is built from a list of measured and predicted phases of these elements, in the same method. Most of those were relaxed by a learned potential and then loosely by DFT, which in a few left the potential's cell as it was.", "The formation energy leaves out zero-point energy, which matters with so much hydrogen, and in our tests those of compounds rich in N–H bonds lay 0.06 to 0.19 eV per atom below their measured enthalpies.", "The cohesive energy is relative to free atoms, and not to free molecules.", "An organic compound can lie far above the hull and still keep, since its bonds change only over high barriers.", "The groups are judged by their atoms' distances, and leave out bonds to metals.", "A label such as C1 counts that element's sites, in the structure's order.", "Our list of phases has no other structure of this formula, so none was compared.", "In a crystal of molecules, the gap in r²SCAN+rVV10 was typically 35 to 45% narrower than by G₀W₀ in our tests.", "With spin–orbit coupling a gap in r²SCAN+rVV10 is usually too narrow, so it needn't be nearer the real one than the gap without."], "caution": "Some of these results are doubtful; see the notes after them.", "values": {"formation_energy_eV_per_atom": -0.435, "energy_above_hull_meV_per_atom": 129, "cohesive_energy_eV_per_atom": 4.25, "band_gap_eV": 3.8, "gap_is_direct": false, "least_direct_gap_eV": 3.9, "density_g_per_cm3": 2.26, "volume_Å3_per_atom": 13.88, "magnetic_order": "none", "formation_energy_with_spin_orbit_eV_per_atom": -0.433, "band_gap_with_spin_orbit_eV": 3.7, "least_direct_gap_with_spin_orbit_eV": 3.8, "covalent_groups_of_non_metals_per_formula_unit": {"C5H7N2": 1}, "dimensions_of_bonding": 0, "is_polar": false, "nearest_neighbours_Å": {"N–H": 1.01, "C–H": 1.08, "C–N": 1.33, "H–Cl": 2.26, "Sb–Cl": 2.4}, "neighbours": {"Sb": "6 Cl (4 at 2.40 to 2.70 and 2 at 3.17 to 3.18 Å)", "C1": "1 N at 1.33 Å and 2 C at 1.42 Å", "C2 and C3": "1 H at 1.08 Å and 2 C at 1.36 to 1.42 Å (C–C–C 120°)", "C4 and C5": "1 H at 1.08 Å, 1 N at 1.35 Å and 1 C at 1.36 Å (N–C–C 121°)", "N1": "2 H at 1.01 Å (118° apart) and 1 C at 1.33 Å", "N2": "1 H at 1.02 Å and 2 C at 1.35 Å (C–N–C 121°)", "H1, H2 and H7": "1 N at 1.01 to 1.02 Å, facing 1 Cl at 2.26 to 2.49 Å (N–H···Cl 159 to 171°)", "H3, H4, H5 and H6": "1 C at 1.08 Å", "Cl1": "2 H at 2.49 Å (bonded to other atoms) and 2 Sb at 2.70 and 3.17 Å (Sb–Cl–Sb 92°)", "Cl2 and Cl3": "1 Sb at 2.40 Å", "Cl4": "1 H at 2.26 Å (bonded to another atom) and 2 Sb at 2.63 and 3.18 Å (Sb–Cl–Sb 96°)"}, "lowest_mixture_of_other_formulas": [{"formula": "NH4Cl", "space_group": "P-43m", "share_of_atoms": 0.553, "formation_energy_eV_per_atom": -0.706, "structure_is_from": "the Materials Project"}, {"formula": "C", "share_of_atoms": 0.263}, {"formula": "SbCl3", "space_group": "Pnma", "share_of_atoms": 0.158, "formation_energy_eV_per_atom": -1.099, "structure_is_from": "the Materials Project"}, {"formula": "N2", "space_group": "P4_2/mnm", "share_of_atoms": 0.013, "formation_energy_eV_per_atom": -0.047, "structure_is_from": "the Materials Project"}, {"formula": "Sb", "share_of_atoms": 0.013}], "energy_above_that_mixture_meV_per_atom": 129}, "measured": ["Measured at 200 K: a = 7.925 Å, b = 12.526 Å, c = 10.975 Å and β = 92.90° (Gągor, Acta Crystallographica B, 2018; COD 2108433). The relaxed volume is 3.0% smaller. In the measured cell, the relaxed fractional coordinates put every atom but H within 0.10 Å of its measured place, and every H within 0.20 Å. A measured place of H is often rough, above all where it was found with X-rays, which hardly see H and put it too near the atom that it is bonded to.", "Measured: volume 14.32 Å³/atom (200 K, diffraction)."], "structure": {"cell": {"a": 7.853, "b": 12.382, "c": 10.874, "beta": 93.84}, "sites": [["Sb", "4e", 0.2461, 0.0687, 0.4869], ["C", "4e", 0.1873, 0.6122, 0.5765], ["C", "4e", 0.1978, 0.4995, 0.5552], ["C", "4e", 0.2705, 0.6815, 0.4961], ["C", "4e", 0.2812, 0.0378, 0.9575], ["C", "4e", 0.3532, 0.6392, 0.401], ["N", "4e", 0.1019, 0.6514, 0.6685], ["N", "4e", 0.3573, 0.5314, 0.3825], ["H", "4e", 0.0435, 0.6013, 0.7258], ["H", "4e", 0.086, 0.7319, 0.6788], ["H", "4e", 0.1388, 0.0573, 0.1149], ["H", "4e", 0.2691, 0.7319, 0.0093], ["H", "4e", 0.2907, 0.1228, 0.9356], ["H", "4e", 0.4189, 0.6887, 0.3374], ["H", "4e", 0.4156, 0.5013, 0.3085], ["Cl", "4e", 0.0354, 0.5693, 0.17], ["Cl", "4e", 0.115, 0.2149, 0.5901], ["Cl", "4e", 0.3783, 0.189, 0.3484], ["Cl", "4e", 0.4911, 0.5917, 0.8528]], "relaxed_in": "r²SCAN+rVV10", "before_relaxation": {"source": "a measured one from the Crystallography Open Database", "space_group": "P2_1/c", "cell": {"a": 7.925, "b": 12.526, "c": 10.975, "beta": 92.9}, "sites": [["Sb", "4e", 0.2478, 0.0714, 0.4886], ["C", "4e", 0.1893, 0.6131, 0.5727], ["C", "4e", 0.2025, 0.5022, 0.5533], ["C", "4e", 0.2655, 0.6828, 0.4909], ["C", "4e", 0.2845, 0.0338, 0.9545], ["C", "4e", 0.346, 0.6417, 0.3953], ["N", "4e", 0.104, 0.6502, 0.6665], ["N", "4e", 0.3544, 0.5347, 0.3778], ["H", "4e", 0.0604, 0.6058, 0.7171], ["H", "4e", 0.0926, 0.7186, 0.6767], ["H", "4e", 0.1549, 0.0473, 0.1088], ["H", "4e", 0.2605, 0.7413, 0.0027], ["H", "4e", 0.292, 0.1091, 0.9399], ["H", "4e", 0.3979, 0.6889, 0.3394], ["H", "4e", 0.406, 0.51, 0.3156], ["Cl", "4e", 0.0258, 0.5712, 0.1641], ["Cl", "4e", 0.1204, 0.2138, 0.5938], ["Cl", "4e", 0.3805, 0.1903, 0.3535], ["Cl", "4e", 0.4934, 0.5891, 0.8547]]}}, "notes_on_the_results": {"notes": ["DFT reaches this structure both by itself and after a learned potential has taken the relaxation's first steps. No distortion of lower symmetry was looked for, except any that an order of spins or orbitals brings, so the crystal may be unstable against one.", "Through its 6 Cl, Sb shares edges with 2 Sb. That count leaves out C and N.", "The strongest bonds, judged by their lengths, form separate C₅H₇N₂ and SbCl₄ groups, and the shortest contact between those is H–Cl at 2.26 Å. Between atoms other than H it is Sb–Cl at 3.17 Å.", "The formation energy is relative to rhombohedral Sb, graphite, N₂ molecules, H₂ molecules and Cl₂ molecules.", "The relaxed crystal is itself among the listed phases, and the Materials Project or the COD lists a sample in its space group.", "No moments survive from a start with parallel spins.", "The band gap is indirect, from the zone-boundary point k = (0.5, 0, 0) to the zone-boundary point k = (0, 0.5, 0). The least direct gap lies at a point near k = (0.5, 0.24, 0). Here k is in the reciprocal axes of the conventional cell.", "Its band edges weren't searched for again with spin–orbit coupling, so its gap with that may be too wide."]}, "run_times": {"relaxation_and_ground_state": ["The learned potential PET-MAD, first guess at the structure, which DFT may not use (76 atoms): 37 s on 4 vCPUs (AMD EPYC).", "r²SCAN+rVV10 single point, 3 runs (76 atoms): from 13 s (8 k-points) to 40 s (12 k-points, spin-polarised) on 16 vCPUs (Intel Xeon), summing to 80 s.", "r²SCAN+rVV10 relaxation, 3 runs (76 atoms): from 26 s (8 k-points, 8 steps) to 45 s (45 k-points, 2 steps) on 16 vCPUs (Intel Xeon), summing to 1.7 min.", "r²SCAN+rVV10 single point with band energies, 4 runs (76 atoms, 12 k-points): from 27 s (bands at 17 k-points) to 66 s (bands at 47 k-points) on 16 vCPUs (Intel Xeon), summing to 3.5 min.", "r²SCAN+rVV10+SOC single point with band energies (76 atoms, 8 k-points, bands at 14 k-points): 69 s on 16 vCPUs (Intel Xeon).", "Together these used 2.1 vCPU-hours."]}}